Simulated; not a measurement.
{"formula": "LiH", "space_group": "Fm-3m", "property": "spin–orbit splittings at the band edges", "method": {"name": "r²SCAN with spin–orbit coupling", "program": "dft", "known_error": "In our tests on 11 semiconductors with no atom heavier than tellurium, r²SCAN's split-off energies were typically 5% under the measured ones (in Carrier and Wei, arXiv:cond-mat/0403409), while its gaps are usually too narrow, and its spin splittings have had only one test against measurement (Sakano et al., arXiv:1205.3005)."}, "notes": ["The bands, and so the gap, were made self-consistent with spin–orbit coupling, with no atom moved.", "The crystal has an inversion, which with time reversal keeps every level twofold, so no band's spins are split.", "The remaining notes are on the crystal's structure and ground state.", "The gap in r²SCAN is typically 20 to 30% too narrow, by our tests."], "caution": "The crystal's structure or ground state is in some doubt; see the notes after the results.", "structure": {"cell": {"a": 4.005}, "sites": [["Li", "4a", 0, 0, 0], ["H", "4b", 0.5, 0.5, 0.5]], "relaxed_in": "r²SCAN", "starting_structure": "a measured one, of the deuterated compound, from the Crystallography Open Database"}, "values": {"r²SCAN_gap_without_the_coupling_eV": 3.63, "r²SCAN_gap_with_the_coupling_eV": 3.63, "valence_top_at": "X", "conduction_bottom_at": "X", "valence_spin_splitting_meV": 0, "valence_spin_splitting_coefficient_α_eV_Å": 0, "conduction_spin_splitting_meV": 0, "conduction_spin_splitting_coefficient_α_eV_Å": 0}, "ground_state": {"method": "r²SCAN", "program": "dft", "energy_above_hull_meV_per_atom": 0, "magnetic_order": "none"}, "notes_on_the_results": {"notes": ["Without the coupling, neither edge is a threefold level that lies clear of the other bands, so no split-off energy is given.", "The remaining notes are on the crystal's structure and ground state.", "Its volume ends 5% smaller than in the measured structure from which it began, which is beyond the usual error."]}, "run_times": {"this_property": ["r²SCAN+SOC single point with band energies (2 atoms, 8×8×8 k-mesh, with a search for the band edges over many further k-points): 3 s on 4 vCPUs (AMD EPYC)."]}}